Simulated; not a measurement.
{"formula": "Ca5MgPd6", "space_group": "Immm", "property": "optical response and colour of a metal", "method": {"name": "r²SCAN", "program": "dft", "known_error": "In our tests on 21 metals, its reflectance near 633 nm missed the measured one by 4 percentage points in the median, but by 19 to 28 in copper, TiN and AuAl₂, and in an earlier test by 38 in VN."}, "notes": ["The spectrum is that of independent particles, without local fields or spin–orbit coupling. The free electrons' damping isn't calculated, but taken as 0.1 eV. The transitions between bands are smeared by 0.1 eV, and their lifetimes, which would smooth peaks and dips, are left out.", "A reflectance is a flat surface's at normal incidence, and the colour is that of its mirror reflection in daylight. They and ε are means over polarisations. The film is free-standing and has that mean ε, and the sunlight is AM1.5G. The sphere is far smaller than the wavelength, and a value for a range is a mean over photon energy.", "The lowest plasmon is taken as the first energy at which ε₁ rises through zero with an ε₂ under 2, or under 5 if that zero is sharp. The strongest peak of energy loss can lie far higher. Over 8 eV ε₁ often grazes zero, so the plasmon can be many eV wide, and another zero could have counted. Its energy hasn't been tested against measurement."], "values": {"unscreened_plasma_energy_of_free_electrons_eV": 4.69, "least_unscreened_plasma_energy_over_polarisations_eV": 4.62, "polarisation_of_plasmon_and_onset": "none, as they are those of the mean ε", "lowest_plasmon_eV": 9.7, "interband_onset_eV": null, "reflectance_percent": {"450 nm": 51, "550 nm": 62, "633 nm": 74, "650 nm": 74}, "permittivity_at_633_nm": {"ε1": -11, "ε2": 7.2}, "interband_ε2": {"0.5 eV": 70, "0.75 eV": 58, "1 eV": 41, "1.25 eV": 21, "1.5 eV": 11, "2 eV": 6.3, "3 eV": 5.1, "5 eV": 4.0}, "plasmonic_quality_−ε1/ε2_at_633_nm": 1.5, "colour_CIELAB": {"L*": 83, "a*": 8, "b*": 12, "C*": 14}, "sunlight_absorbed_by_an_opaque_piece_percent": 30, "daylight_through_a_10_nm_film_percent": 51, "width_of_hyperbolic_range_eV": 0.0, "absorption_of_a_small_sphere_in_water_um2_per_um3": {"400 to 700 nm": 38, "700 to 1350 nm": 4.1}, "mean_interband_ε2_from_800_to_2500_nm": 38}, "structure": {"cell": {"a": 4.87, "b": 6.92, "c": 14.624}, "sites": [["Ca", "2a", 0, 0, 0], ["Ca", "4i", 0, 0, 0.3316], ["Ca", "4j", 0.5, 0, 0.1653], ["Mg", "2d", 0.5, 0, 0.5], ["Pd", "4h", 0, 0.2264, 0.5], ["Pd", "8l", 0, 0.2651, 0.1572]], "relaxed_in": "r²SCAN", "starting_structure": "a calculated one from the Alexandria database"}, "ground_state": {"method": "r²SCAN", "program": "dft", "energy_above_hull_meV_per_atom": 36, "magnetic_order": "none"}, "notes_on_the_results": {"notes": ["The free electrons' plasma energy is 4.69 eV (4.7 along a, 4.7 along b and 4.6 along c). The mean ε₁ first rises through zero at 4.32 eV, but with an ε₂ of 3.7 that is too damped to count as a plasmon. With such a loss a zero counts only if its width is under a fifth of its energy, and this one's width is 3.81 eV. The lowest zero that is sharp, or has little loss, is the plasmon at 9.70 eV.", "Up to 8 eV, the mean ε₂ of the transitions between bands has local peaks of 6.7 at 2.6 eV and 5.0 at 6.2 eV. It is already over 1 at 0.3 eV, the lowest energy that is looked at, so no onset is given. A clear window, in which it stays under 1 just above the plasmon, is looked for only where the plasmon lies under 5 eV.", "The absorption of a small sphere of it in water has no strong, clear peak between 0.5 and 5 eV. The sphere's plasmon needs ε₁ near −3.5 and a small ε₂.", "From 6.08 eV to 6.49 eV, ε₁ is negative for one polarisation and positive for another, and that is the widest of several such stretches. But to count as hyperbolic it has to be larger in size than ε₂ in both, and no such range is 0.05 eV wide. Within that stretch it comes nearest at 6.23 eV, where ε is 0.64 + 5.1i along a, −0.57 + 4.9i along b and 0.45 + 5.0i along c."]}, "run_times": {"this_property": ["r²SCAN single point with independent-particle optics (12 atoms, 243 k-points, 212 bands, k·p interpolation between the k-points): 3.4 min on 4 vCPUs (AMD EPYC)."]}}